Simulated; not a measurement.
{"formula": "AcPS", "space_group": "Pnma", "property": "electric field gradients and quadrupole couplings", "method": {"name": "r²SCAN+rVV10", "program": "dft", "known_error": "In our tests on 74 crystals, 83 quadrupole couplings of various elements lay typically 10% from the measured ones, and within 25% four times in five, though small ones can be far off."}, "notes": ["The gradients are for atoms at rest. Vzz is the tensor's principal value of largest size. A coupling is the size of eQVzz/h, for the isotope's tabulated quadrupole moment Q (Stone, IAEA, INDC(NDS)-0833, 2021). A site's number counts its element's sites in the structure's order.", "We haven't compared a gradient at Ac1 and Ac2 with measurement, so the known error doesn't cover it.", "The values leave out spin–orbit coupling."], "caution": "Some of these results are doubtful; see the notes after them.", "values": {"sites": {"Ac1": {"Vzz_1e21_V_per_m2": -11.5, "asymmetry": 0.95}, "Ac2": {"Vzz_1e21_V_per_m2": 12.2, "asymmetry": 0.1}, "P": {"Vzz_1e21_V_per_m2": -12.6, "asymmetry": 0.61}, "S1": {"Vzz_1e21_V_per_m2": 1.63, "asymmetry": 0.3, "Vzz_axis": "at 88° to its shortest bond (to Ac)", "isotope": "33S", "quadrupole_coupling_size_MHz": 2.74, "highest_NQR_line_MHz": 1.39}, "S2": {"Vzz_1e21_V_per_m2": -1.39, "asymmetry": 0.14, "Vzz_axis": "along c (towards a neighbouring Ac)", "isotope": "33S", "quadrupole_coupling_size_MHz": 2.34, "highest_NQR_line_MHz": 1.17}}}, "structure": {"cell": {"a": 5.912, "b": 5.791, "c": 17.754}, "sites": [["Ac", "4c", 0.0204, 0.25, 0.1356], ["Ac", "4c", 0.4778, 0.25, 0.8496], ["P", "8d", 0.1821, 0.0534, 0.5027], ["S", "4c", 0.0178, 0.25, 0.3098], ["S", "4c", 0.4821, 0.25, 0.6795]], "relaxed_in": "r²SCAN+rVV10", "starting_structure": "a calculated one from the Alexandria database"}, "ground_state": {"method": "r²SCAN+rVV10", "program": "dft", "energy_above_hull_meV_per_atom": 0, "magnetic_order": "none"}, "notes_on_the_results": {"notes": ["By Löwdin's projections, S1's p orbital along the axis of Vzz holds 1.52 electrons, and the two across it 1.54 each on average; S2's p orbital along the axis of Vzz holds 1.56 electrons, and the two across it 1.52 each on average. These counts move charge from anions to cations, so they compare only between sites with like neighbours, and to about 0.03 electron. In our tests an imbalance of under 0.2 electron followed the gradient poorly.", "Where the asymmetry is near 1, Vzz's sign and axis say little.", "The remaining notes are on the crystal's structure and ground state.", "At its size, the gap in r²SCAN+rVV10 is typically 20 to 40% too narrow, by our tests, and can be under half the real one."]}, "run_times": {"this_property": ["r²SCAN+rVV10 single point with electric field gradients (24 atoms, 80 k-points): 22 s on 16 vCPUs (Intel Xeon).", "r²SCAN+rVV10 single point (24 atoms, 80 k-points): 31 s on 16 vCPUs (Intel Xeon).", "Together these used 14 vCPU-minutes."]}}